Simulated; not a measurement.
{"formula": "KNaTeBr6", "space_group": "P312", "property": "relaxed structure and formation energy", "method": {"name": "r²SCAN+rVV10", "program": "dft"}, "notes": ["A learned potential took the relaxation's first steps, and DFT finished it. No distortion of lower symmetry was looked for, except any that an order of spins or orbitals brings, so the crystal may be unstable against one.", "The values with spin–orbit coupling rest on a further run, with no atom moved. All the others leave it out.", "The hull is built from a list of measured and predicted phases of these elements, in the same method. Most of those were relaxed by a learned potential and then loosely by DFT, which in a few left the potential's cell as it was.", "Our list of phases has no other structure of this formula, so none was compared.", "The gap of a halide in r²SCAN+rVV10 is typically 25 to 35% too narrow, by our tests.", "With spin–orbit coupling a gap in r²SCAN+rVV10 is usually too narrow, so it needn't be nearer the real one than the gap without."], "structure": {"cell": {"a": 7.296, "c": 6.808}, "sites": [["K", "1a", 0, 0, 0], ["Na", "1d", "1/3", "2/3", 0.5], ["Te", "1f", "2/3", "1/3", 0.5], ["Br", "6l", 0.3763, 0.0194, 0.7336]], "relaxed_in": "r²SCAN+rVV10", "before_relaxation": {"source": "a calculated one from the Alexandria database", "space_group": "P312", "cell": {"a": 7.473, "c": 7.186}, "sites": [["K", "1a", 0, 0, 0], ["Na", "1d", "1/3", "2/3", 0.5], ["Te", "1f", "2/3", "1/3", 0.5], ["Br", "6l", 0.3796, 0.0249, 0.7222]]}}, "values": {"formation_energy_eV_per_atom": -1.047, "energy_above_hull_meV_per_atom": 42, "cohesive_energy_eV_per_atom": 2.54, "band_gap_eV": 2.74, "gap_is_direct": false, "least_direct_gap_eV": 2.77, "density_g_per_cm3": 3.54, "volume_Å3_per_atom": 34.87, "magnetic_order": "none", "formation_energy_with_spin_orbit_eV_per_atom": -1.04, "band_gap_with_spin_orbit_eV": 2.4, "least_direct_gap_with_spin_orbit_eV": 2.43, "dimensions_of_bonding": 3, "is_polar": false, "nearest_neighbours_Å": {"Te–Br": 2.72, "Na–Br": 2.91, "K–Br": 3.23}, "neighbours": {"K": "6 Br at 3.23 Å [KBr₆ octahedron, angles 85 to 92°]", "Na": "6 Br at 2.91 Å [NaBr₆ octahedron, angles 80 to 95°]", "Te": "6 Br at 2.72 Å [TeBr₆ octahedron, angles 86 to 95°]", "Br": "1 Te at 2.72 Å, 1 Na at 2.91 Å and 1 K at 3.23 Å"}, "lowest_mixture_of_other_formulas": [{"formula": "K2TeBr6", "space_group": "P2_1/c", "share_of_atoms": 0.5, "formation_energy_eV_per_atom": -1.154, "structure_is_from": "the Materials Project"}, {"formula": "Na2TeBr6", "space_group": "R-3", "share_of_atoms": 0.5, "formation_energy_eV_per_atom": -1.024, "structure_is_from": "our own calculations"}], "energy_above_that_mixture_meV_per_atom": 42}, "notes_on_the_results": {"notes": ["Through its 6 Br, Na shares edges with 3 Te. Through its 6 Br, Te shares edges with 3 Na. That count leaves out K.", "The formation energy is relative to bcc K, bcc Na, trigonal Te and solid Br₂.", "No moments survive from a start with parallel spins.", "The band gap is indirect, from A to a point near k = (0.33, 0.33, 0.22). The least direct gap lies at a point near k = (0.33, 0.33, 0.22). Here k is in the reciprocal axes of the conventional cell."], "on_the_method": {"known_error": "On compounds with a large volume per atom in our tests, it missed measured formation enthalpies by 0.06 eV per atom and volumes by 1.7% on average. Its competing phases and elements may have used any of our builds. Put on one zero, their energies agreed within 0.13 meV per atom in nine of ten, but about one magnetic run in fifty ended in another state."}}, "run_times": {"relaxation_and_ground_state": ["The learned potential PET-MAD, first guess at the structure, which DFT may not use (9 atoms): 16 s on 4 vCPUs (Intel Xeon).", "r²SCAN+rVV10 single point, 3 runs (9 atoms): from 11 s (3×3×3 k-mesh) to 20 s (150 k-points) on 4 vCPUs (Intel Xeon), summing to 47 s.", "r²SCAN+rVV10 relaxation (9 atoms, 4×4×4 k-mesh, 6 steps): 9 s on 16 vCPUs (AMD EPYC).", "r²SCAN+rVV10 single point with band energies, 2 runs (9 atoms, 4×4×4 k-mesh): 16 s (bands at 35 k-points) and 17 s (bands at 10 k-points) on 4 vCPUs (Intel Xeon).", "r²SCAN+rVV10+SOC single point with band energies, 2 runs (9 atoms, 3×3×3 k-mesh): 9 s (with a search for the band edges over many further k-points) and 13 s (bands at 8 k-points) on 16 vCPUs (Intel Xeon).", "Together these used 15 vCPU-minutes."]}}